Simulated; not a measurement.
{"formula": "K3AgNp2O9", "space_group": "P-3m1", "property": "effective masses", "method": {"name": "r²SCAN without spin–orbit coupling or phonons, as the bare bands' conductivity masses, averaged over each edge's carriers at 300 K", "program": "The DFT code and BoltzTraP2 26.3.1"}, "notes": ["A carrier's mass is the harmonic mean over directions.", "The distance to the next band is the least at one k-point, among the states within 0.1 eV of the edge.", "A density-of-states mass gives the effective density of states at 300 K, and can lie under the conductivity mass where a band isn't parabolic.", "Values are capped at 50 mₑ. A heavier mass is only rough, and the interpolation's noise can make it far too light.", "In reality an actinide's 5f bands are much changed by spin–orbit coupling and by correlation, which are left out, so the figures for any edge that is made of them are only a rough guide.", "The remaining notes are on the crystal's structure and ground state.", "The ground state's two gaps alone don't show whether spin–orbit coupling has inverted the bands.", "Where empty 5f levels set the gap, that in r²SCAN can be far narrower than a hybrid functional's, and we haven't tested it against measurement.", "With spin–orbit coupling a gap in r²SCAN is usually too narrow, unless the bands are inverted, so it needn't be nearer the real one than the gap without."], "caution": "Some of these results are doubtful; see the notes after them.", "values": {"electron_mass_mₑ": "over 50", "electron_masses_by_direction_mₑ": {"in the ab plane": "over 50", "along c": "over 50"}, "electron_density_of_states_mass_mₑ": 30, "effective_density_of_conduction_states_at_300_K_per_cm3": 4.2e+21, "conduction_bottom_at": "A", "distance_to_the_next_conduction_band_eV": 0.0, "hole_mass_mₑ": 4.8, "hole_masses_by_direction_mₑ": {"in the ab plane": 6.2, "along c": 3.3}, "hole_density_of_states_mass_mₑ": 9.6, "effective_density_of_valence_states_at_300_K_per_cm3": 7.5e+20, "valence_top_at": "A", "distance_to_the_next_valence_band_eV": 0.0}, "structure": {"cell": {"a": 6.018, "c": 7.454}, "sites": [["K", "1a", 0, 0, 0], ["K", "2d", "1/3", "2/3", 0.3526], ["Ag", "1b", 0, 0, 0.5], ["Np", "2d", "1/3", "2/3", 0.8367], ["O", "3e", 0.5, 0, 0], ["O", "6i", 0.1805, 0.8195, 0.6898]], "relaxed_in": "r²SCAN", "starting_structure": "a calculated one from the Alexandria database"}, "ground_state": {"method": "r²SCAN", "program": "dft", "energy_above_hull_meV_per_atom": 83, "magnetic_order": "none"}, "notes_on_the_results": {"notes": ["Electrons, whose edge lies at A: 130 mₑ in the ab plane and 270 along c, with a harmonic mean of 160. Their density-of-states mass, with all bands and valleys, is 30.5 mₑ. At the edge's own wavevector, the next band lies 0.06 eV higher. Among the states within 0.1 eV of the edge, that vertical distance falls to zero.", "Two bands meet at the valence top, to within 5 meV.", "The gap of these bands, 0.38 eV, is well under HSE06's with spin–orbit coupling, 1.55, so their edges may be other states than the real ones, or have other shapes."], "on_the_method": {"known_error": "We have no test on bands as narrow as its electrons' and holes', whose masses depend strongly on the functional, and whose real carriers often hop as small polarons."}}, "run_times": {"this_property": ["r²SCAN single point with band energies, 2 runs (15 atoms, 5×5×5 k-mesh): 35 s (bands at 38 k-points) and 56 s (bands at 46 k-points) on 4 vCPUs (Intel Xeon).", "r²SCAN single point with band energies, 3 runs (15 atoms, 5×5×5 k-mesh): from 12 s (bands at 196 k-points) to 41 s (bands at 320 k-points) on 16 vCPUs, summing to 89 s.", "BoltzTraP2, band interpolation and Boltzmann transport (15 atoms, 4 bands, 248 irreducible k-points): 3 s on 4 vCPUs (AMD EPYC).", "Together these used 30 vCPU-minutes."]}}